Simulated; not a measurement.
{"formula": "V2IrPt8", "space_group": "C2/m", "property": "Bader charges", "method": {"name": "r²SCAN, with Bader's analysis of the density", "program": "our DFT code", "known_error": "In our tests on over 100 crystals, our DFT code's and VASP's mean charges of an element differed by 0.01 e in the median, and by about 0.3 e at most, in perchlorates, where our DFT code's match a calculation with all the electrons."}, "notes": ["Sites are numbered by element in the order of the structure's list, and are given only where an element's atoms differ by 0.05 e or more.", "A Bader charge is not an oxidation state: in a salt it's usually smaller, and in an alloy it also counts how the atoms share the space.", "Our own script averages the atoms' charges, and gives any maximum of the density on a bond between two like atoms of a non-metal or metalloid to those atoms.", "Electrons between the atoms, as in an electride, count as an atom's unless the density has a maximum there.", "The values leave out spin–orbit coupling.", "The remaining notes are on the crystal's structure and ground state.", "r²SCAN can give a metal moments that are too large, or that the real one lacks, and can choose the wrong order."], "values": {"mean_charges_e": {"V": 1.38, "Ir": 0.09, "Pt": -0.36}, "charges_of_unlike_sites_e": {"Pt1": -0.42, "Pt2": -0.35, "Pt3": -0.45, "Pt4": -0.21}, "mean_basin_volumes_Å3": {"V": 9.0, "Ir": 15.3, "Pt": 16.2}}, "structure": {"cell": {"a": 14.023, "b": 3.895, "c": 6.192, "beta": 105.76}, "sites": [["V", "4i", 0.2758, 0, 0.3556], ["Ir", "2a", 0, 0, 0], ["Pt", "4i", 0.0974, 0, 0.4533], ["Pt", "4i", 0.1814, 0, 0.9121], ["Pt", "4i", 0.3552, 0, 0.796], ["Pt", "4i", 0.452, 0, 0.2679]], "relaxed_in": "r²SCAN", "starting_structure": "a calculated one from the Alexandria database"}, "ground_state": {"method": "r²SCAN", "program": "our DFT code", "energy_above_hull_meV_per_atom": 85, "magnetic_order": "ferromagnetic"}, "run_times": {"this_property": ["Our DFT code, r²SCAN single point with Bader charges (11 atoms, 640 k-points, spin-polarised): 2.0 min on 16 vCPUs (Intel Xeon)."]}}